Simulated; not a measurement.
{"material": "amorphous Hf₆₃Al₃₇ oxide", "nominal_atomic_percent": {"Al": 13.14, "Hf": 22.38, "O": 64.48}, "how_its_cells_were_made": "The learned potential PET-MAD-S 1.6 cooled 6 melts of about 101 atoms (starting temperature 3900 to 4400 K) at 86 to 96 K/ps, with its pressure corrected to DFT's, to 45% of their starting temperature, and then to 300 K in a few ps. VASP, in r²SCAN+rVV10 without spin, then relaxed each glass's atoms and volume at 0 K. Springs kept the hot anions from pairing. So fast a quench leaves more disorder than a real glass has, and the composition may really crystallise or unmix.", "cells": 6, "density": {"method": "The volume that VASP's r²SCAN+rVV10 gave after the learned potential's quench.", "known_error": "It was 4% from the measured density (root mean square) in 45 oxide glasses and dense films.", "g_per_cm3": 7.64}, "thermal_conductivity": {"method": "Calculated by the harmonic theory of Allen and Feldman, in r²SCAN+rVV10 without spin, by our plane-wave PAW DFT code. That relaxed each cell's atoms again at its volume, to 0.003 eV/Å, and found its force constants by perturbation theory, at 500 eV and Γ. They were interpolated to 4×4×4 wavevectors, with the long-ranged forces of the Born charges. A mode's diffusivity sums its couplings to the others by the heat flux, and we gave that sum's delta function a Gaussian's standard deviation of 1.2 to 1.3 meV, which is four spacings of the lower half of the modes. The modes have Bose–Einstein statistics, and the structure is frozen at every temperature. Anharmonicity, the long free paths of sound waves, any electrons' heat and a film's interfaces are left out.", "known_error": "It usually reads low, and it failed its check on films. For about 55 bulk oxide glasses at room temperature, it gave a median 0.8 of the measured value, and 0.65 to 1.1 for eight in ten. About a quarter of those were measured as diffusivities, which we multiplied by our own heat capacities. For 19 oxide and nitride films the median was 0.8 too, but that range was 0.5 to 1.6, and it predicted the changes between one laboratory's films no better than assuming none. In–Zn and In–Ga–Zn oxides read 0.45 to 0.75, and no oxide of Hf or Zr could be checked. Other temperatures are nearly unchecked, and the cold values can be much lower still, as Si₃N₄'s was at 100 K.", "numerical_tests": "In tests on three to fourteen oxide cells each, other k-points, a higher cutoff or HSE06 moved the value at 300 K by under 2%. Twice the atoms moved Al₂O₃'s by 2%, and SiO₂'s by −1 ± 8%. VASP's force constants, with our own sum, agreed within 3% in two cells.", "cautions": ["Some of these results are doubtful; see the notes after them."], "at_300_k_w_per_m_k": 0.867, "its_standard_error_over_the_cells": 0.02, "by_cell_at_300_k_w_per_m_k": {"1": 0.897, "2": 0.864, "3": 0.9, "4": 0.781, "5": 0.929, "6": 0.83}, "thermal_diffusivity_at_300_k_mm2_per_s": 0.339, "by_temperature_w_per_m_k": {"100 K": 0.381, "150 K": 0.55, "200 K": 0.687, "250 K": 0.79, "300 K": 0.867, "400 K": 0.965, "500 K": 1.02, "600 K": 1.06}, "notes_on_the_results": {"cautions": ["In cell 2, some interpolated modes away from Γ are imaginary, and are left out."]}}, "minimum_thermal_conductivity": {"method": "Cahill and Pohl's formula, for comparison, with the speeds of sound from Voigt's averages of VASP's r²SCAN+rVV10 elastic constants. For those a learned potential proposed how the ions follow a strain.", "known_error": "For about 75 oxides and nitrides, the value at 300 K was a median 1.0 times the measured one, and 0.7 to 1.6 for eight in ten. Such cells' Young's moduli average about a fifth under the measured ones, so the speeds are probably a tenth low.", "longitudinal_and_transverse_speeds_km_per_s": [5.25, 2.78], "at_300_k_w_per_m_k": 1.0, "at_high_temperature_w_per_m_k": 1.2}, "thermodynamics": {"method": "Our harmonic sums over the same r²SCAN+rVV10 modes of our DFT code, at constant volume.", "known_error": "They weren't checked against measurements. They leave out anharmonicity, expansion, the glass transition and the configurational entropy.", "heat_capacity_j_per_g_k": {"100 K": 0.127, "150 K": 0.197, "200 K": 0.255, "250 K": 0.3, "300 K": 0.334, "400 K": 0.379, "500 K": 0.405, "600 K": 0.421}, "vibrational_entropy_at_300_k_j_per_k_and_mole_of_atoms": 17.9, "zero_point_energy_mev_per_atom": 75.2}, "vibrations": {"method": "Our sums over the same harmonic r²SCAN+rVV10 modes and Allen–Feldman diffusivities of our DFT code, with the cells pooled. A participation ratio is 1 where all atoms share a mode's energy equally.", "known_error": "They weren't checked against measurements. In four cells of various glasses, VASP's wavenumbers agreed within about 5 cm⁻¹ (root mean square). So small a cell describes the lowest band poorly, and overstates a localised mode's participation ratio.", "columns": ["per cent of the modes", "their mean diffusivity in mm²/s", "per cent of the conductivity at 300 K", "their mean participation ratio at Γ", "per cent of the infrared intensity at Γ, by the Born charges of every cell"], "by_wavenumber_per_cm": {"0 to 50": [1.4, 0.887, 4.9, 0.14, 0.1], "50 to 100": [6.5, 0.479, 12.6, 0.2, 0.6], "100 to 150": [8.6, 0.37, 12.6, 0.23, 1.2], "150 to 200": [7.6, 0.327, 9.6, 0.3, 2.6], "200 to 250": [7.1, 0.305, 8.0, 0.38, 5.8], "250 to 300": [6.9, 0.307, 7.5, 0.39, 8.4], "300 to 350": [6.9, 0.313, 7.2, 0.39, 8.9], "350 to 400": [7.0, 0.317, 7.0, 0.39, 9.4], "400 to 450": [6.9, 0.331, 6.7, 0.37, 9.6], "450 to 500": [6.9, 0.324, 6.0, 0.36, 10.2], "500 to 550": [6.4, 0.301, 4.8, 0.34, 10.4], "550 to 600": [5.9, 0.287, 3.8, 0.32, 8.9], "600 to 650": [4.7, 0.297, 2.8, 0.31, 7.0], "650 to 700": [4.1, 0.286, 2.1, 0.28, 3.8], "700 to 750": [4.1, 0.272, 1.8, 0.26, 4.2], "750 to 800": [3.7, 0.246, 1.3, 0.23, 3.6], "800 to 850": [2.8, 0.211, 0.8, 0.16, 2.5], "850 to 900": [1.9, 0.16, 0.3, 0.09, 2.1], "900 to 950": [0.6, 0.086, 0.1, 0.04, 0.8], "950 to 1000": [0.1, 0.029, 0.0, 0.02, 0.2]}}, "dielectric_response": {"method": "Perturbation theory in r²SCAN+rVV10 by our DFT code, on a shifted 2×2×2 mesh, with the ions' part from the harmonic modes at Γ. One soft mode can dominate that part in a cell, so these are medians over every cell.", "known_error": "These weren't themselves checked against measurements. In 356 oxide cells both constants were a median 2% above those of a method in VASP, whose static constant erred by about 25% against measured oxides. That one was 1.6 to 1.8 times too high for five of nine films with much La or Zr, and only 0.4 to 0.6 of the four highest measured constants, those of Nb₂O₅, SrTa₂O₆, LaLuO₃ and a bismuth borate.", "electronic_dielectric_constant": 3.91, "static_dielectric_constant": 17.1, "mean_born_charges_e": {"Al": 2.99, "Hf": 4.84, "O": -2.29}}, "run_times": ["r²SCAN+rVV10 relaxation, perturbation theory with a field and Allen–Feldman sums in our DFT code, 6 runs (96 to 104 atoms): 565 to 929 s each on 16 vCPUs (AMD EPYC, Intel Xeon)."]}